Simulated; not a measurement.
{"formula": "La8AsTe4S3", "space_group": "R-3m", "property": "Bader charges", "method": {"name": "r²SCAN+rVV10, with Bader's analysis of the density", "program": "our DFT code", "known_error": "In our tests on over 100 crystals, our DFT code's and VASP's mean charges of an element differed by 0.01 e in the median, and by about 0.3 e at most, in perchlorates, where our DFT code's match a calculation with all the electrons."}, "notes": ["A Bader charge is not an oxidation state: in a salt it's usually smaller, and in an alloy it also counts how the atoms share the space.", "Our own script averages the atoms' charges, and gives any maximum of the density on a bond between two like atoms of a non-metal or metalloid to those atoms.", "Electrons between the atoms, as in an electride, count as an atom's unless the density has a maximum there.", "The values leave out spin–orbit coupling."], "structure": {"cell": {"a": 8.672, "c": 22.018}, "sites": [["La", "6c", 0, 0, 0.2629], ["La", "18h", 0.1648, 0.8352, 0.5951], ["As", "3a", 0, 0, 0], ["Te", "3b", 0, 0, 0.5], ["Te", "9d", 0.5, 0, 0.5], ["S", "9e", 0.5, 0, 0]], "relaxed_in": "r²SCAN+rVV10", "starting_structure": "a calculated one from the Alexandria database"}, "values": {"mean_charges_e": {"La": 1.52, "As": -1.88, "Te": -1.36, "S": -1.63}, "mean_basin_volumes_Å3": {"La": 23.9, "As": 34.0, "Te": 41.6, "S": 29.0}}, "ground_state": {"method": "r²SCAN+rVV10", "program": "our DFT code", "energy_above_hull_meV_per_atom": 5, "magnetic_order": "none"}, "run_times": {"this_property": ["Our DFT code, r²SCAN+rVV10 single point with Bader charges (16 atoms, 448 k-points): 35 s on 16 vCPUs (AMD EPYC)."]}}